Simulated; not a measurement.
{"series": "Ions by the loss of F from TiF2(NMe2)ₙ, in the gas", "what_changes": "the number of NMe2 ligands, n", "about": "These values are gathered from the members' own records, and the series may have further members that aren't given here. A pair of members is compared in the methods that have both. The methods disagree on it if two put it in opposite orders, each by more than any stated margin, and it's otherwise too close to tell if one is within that margin. Signs are counted likewise. A percentage is null where the mean size is within the margin. Agreement between methods doesn't show that they're right.", "quantities": [{"quantity": "the threshold at 0 K of dissociative attachment, with the electron on what is lost, in eV", "methods_and_checks": ["A threshold is the least energy that an electron has to bring for the parts at rest, with no barrier or resonance calculated, and a negative one means that the step gives out energy. Single points in PySCF, in a triple-zeta basis with diffuse functions (quadruple zeta for CCSD(T)), on ωB97X-D3(BJ) structures, with a shared spin–orbit shift and, unless the value is vertical, zero-point energy. A member may never have been made. Each ion has the lowest form that any start reached. Other isomers weren't searched for, and may lie lower. Thresholds of attachment aren't checked against measurements."], "members": [{"member": "e⁻ + TiF2 → TiF + F⁻", "ωB97M-V": 3.06, "PBE0-D3(BJ)": 3.04, "r²SCAN-D4": 3.16, "B2GP-PLYP-D3(BJ)": 3.1, "CCSD(T)": 3.24}, {"member": "e⁻ + TiF2(NMe2) → TiF(NMe2) + F⁻", "ωB97M-V": 3.2, "PBE0-D3(BJ)": 3.19, "r²SCAN-D4": 3.33, "B2GP-PLYP-D3(BJ)": 3.21, "CCSD(T)": 3.36}, {"member": "e⁻ + TiF2(NMe2)2 → TiF(NMe2)2 + F⁻", "ωB97M-V": 2.65, "PBE0-D3(BJ)": 2.73, "r²SCAN-D4": 3.0, "B2GP-PLYP-D3(BJ)": 2.86}], "agreement": {"margin": 0.05, "all methods": {"on_each_member's_sign": {"agree": 3, "disagree": 0}, "on_each_pair's_order": {"agree": 3, "disagree": 0}}, "PBE0-D3(BJ) against ωB97M-V": {"on_each_member's_sign": {"agree": 3, "disagree": 0}, "on_each_pair's_order": {"agree": 3, "disagree": 0}, "mean_difference": 0.0167, "mean_absolute_difference_as_percent_of_the_mean_size": 1.2, "mean_absolute_difference_in_changes_between_members_as_percent_of_their_mean_size": 18.2}, "r²SCAN-D4 against ωB97M-V": {"on_each_member's_sign": {"agree": 3, "disagree": 0}, "on_each_pair's_order": {"agree": 3, "disagree": 0}, "mean_difference": 0.193, "mean_absolute_difference_as_percent_of_the_mean_size": 6.5, "mean_absolute_difference_in_changes_between_members_as_percent_of_their_mean_size": 45.5}, "B2GP-PLYP-D3(BJ) against ωB97M-V": {"on_each_member's_sign": {"agree": 3, "disagree": 0}, "on_each_pair's_order": {"agree": 3, "disagree": 0}, "mean_difference": 0.0867, "mean_absolute_difference_as_percent_of_the_mean_size": 2.9, "mean_absolute_difference_in_changes_between_members_as_percent_of_their_mean_size": 36.4}, "CCSD(T) against ωB97M-V": {"on_each_member's_sign": {"agree": 2, "disagree": 0}, "on_each_pair's_order": {"agree": 1, "disagree": 0}, "mean_difference": 0.17, "mean_absolute_difference_as_percent_of_the_mean_size": 5.4, "mean_absolute_difference_in_changes_between_members_as_percent_of_their_mean_size": 14.3}}}, {"quantity": "the threshold at 0 K of dissociative ionisation, in eV", "methods_and_checks": ["A threshold is the least energy that an electron has to bring for the parts at rest, with no barrier or resonance calculated, and a negative one means that the step gives out energy. Single points in PySCF, in a triple-zeta basis with diffuse functions (quadruple zeta for CCSD(T)), on ωB97X-D3(BJ) structures, with a shared spin–orbit shift and, unless the value is vertical, zero-point energy. A member may never have been made. Each ion has the lowest form that any start reached. Other isomers weren't searched for, and may lie lower. The check that follows covers only the members that are marked as within it. On 16 measured thresholds of dissociative ionisation (of halomethanes, three hydrides and three carbonyls), ωB97M-V is off by a mean of 0.25 eV (2.1%), which passes the limit of 3% that was set beforehand, as do its trends."], "members": [{"member": "e⁻ + TiF2 → TiF⁺ + F + 2 e⁻", "ωB97M-V": 13.21, "PBE0-D3(BJ)": 13.26, "r²SCAN-D4": 13.58, "B2GP-PLYP-D3(BJ)": 13.34, "CCSD(T)": 13.51}, {"member": "e⁻ + TiF2(NMe2) → TiF(NMe2)⁺ + F + 2 e⁻", "ωB97M-V": 13.03, "PBE0-D3(BJ)": 12.93, "r²SCAN-D4": 13.17, "B2GP-PLYP-D3(BJ)": 13.04, "CCSD(T)": 13.23}], "agreement": {"margin": 0.05, "all methods": {"on_each_member's_sign": {"agree": 2, "disagree": 0}, "on_each_pair's_order": {"agree": 1, "disagree": 0}}, "PBE0-D3(BJ) against ωB97M-V": {"on_each_member's_sign": {"agree": 2, "disagree": 0}, "on_each_pair's_order": {"agree": 1, "disagree": 0}, "mean_difference": -0.025, "mean_absolute_difference_as_percent_of_the_mean_size": 0.6, "mean_absolute_difference_in_changes_between_members_as_percent_of_their_mean_size": 83.3}, "r²SCAN-D4 against ωB97M-V": {"on_each_member's_sign": {"agree": 2, "disagree": 0}, "on_each_pair's_order": {"agree": 1, "disagree": 0}, "mean_difference": 0.255, "mean_absolute_difference_as_percent_of_the_mean_size": 1.9, "mean_absolute_difference_in_changes_between_members_as_percent_of_their_mean_size": 127.8}, "B2GP-PLYP-D3(BJ) against ωB97M-V": {"on_each_member's_sign": {"agree": 2, "disagree": 0}, "on_each_pair's_order": {"agree": 1, "disagree": 0}, "mean_difference": 0.07, "mean_absolute_difference_as_percent_of_the_mean_size": 0.5, "mean_absolute_difference_in_changes_between_members_as_percent_of_their_mean_size": 66.7}, "CCSD(T) against ωB97M-V": {"on_each_member's_sign": {"agree": 2, "disagree": 0}, "on_each_pair's_order": {"agree": 1, "disagree": 0}, "mean_difference": 0.25, "mean_absolute_difference_as_percent_of_the_mean_size": 1.9, "mean_absolute_difference_in_changes_between_members_as_percent_of_their_mean_size": 55.6}}}, {"quantity": "the threshold at 0 K of dissociative attachment, with the electron on what remains, in eV", "methods_and_checks": ["A threshold is the least energy that an electron has to bring for the parts at rest, with no barrier or resonance calculated, and a negative one means that the step gives out energy. Single points in PySCF, in a triple-zeta basis with diffuse functions (quadruple zeta for CCSD(T)), on ωB97X-D3(BJ) structures, with a shared spin–orbit shift and, unless the value is vertical, zero-point energy. A member may never have been made. Each ion has the lowest form that any start reached. Other isomers weren't searched for, and may lie lower. Thresholds of attachment aren't checked against measurements."], "members": [{"member": "e⁻ + TiF2 → TiF⁻ + F", "ωB97M-V": 5.43, "PBE0-D3(BJ)": 5.45, "r²SCAN-D4": 5.72, "B2GP-PLYP-D3(BJ)": 5.54, "CCSD(T)": 5.5}, {"member": "e⁻ + TiF2(NMe2) → TiF(NMe2)⁻ + F", "note": "In the reference determinant of CCSD(T), TiF(NMe2)⁻ is a mixture of spins (⟨S²⟩ is 0.99, against 0.75 for a pure doublet), which makes CCSD(T) and B2GP-PLYP-D3(BJ) less sure.", "ωB97M-V": 5.89, "PBE0-D3(BJ)": 5.95, "r²SCAN-D4": 6.2, "B2GP-PLYP-D3(BJ)": 6.12, "CCSD(T)": 6.0}], "agreement": {"margin": 0.05, "all methods": {"on_each_member's_sign": {"agree": 2, "disagree": 0}, "on_each_pair's_order": {"agree": 1, "disagree": 0}}, "PBE0-D3(BJ) against ωB97M-V": {"on_each_member's_sign": {"agree": 2, "disagree": 0}, "on_each_pair's_order": {"agree": 1, "disagree": 0}, "mean_difference": 0.04, "mean_absolute_difference_as_percent_of_the_mean_size": 0.7, "mean_absolute_difference_in_changes_between_members_as_percent_of_their_mean_size": 8.7}, "r²SCAN-D4 against ωB97M-V": {"on_each_member's_sign": {"agree": 2, "disagree": 0}, "on_each_pair's_order": {"agree": 1, "disagree": 0}, "mean_difference": 0.3, "mean_absolute_difference_as_percent_of_the_mean_size": 5.3, "mean_absolute_difference_in_changes_between_members_as_percent_of_their_mean_size": 4.3}, "B2GP-PLYP-D3(BJ) against ωB97M-V": {"on_each_member's_sign": {"agree": 2, "disagree": 0}, "on_each_pair's_order": {"agree": 1, "disagree": 0}, "mean_difference": 0.17, "mean_absolute_difference_as_percent_of_the_mean_size": 3.0, "mean_absolute_difference_in_changes_between_members_as_percent_of_their_mean_size": 26.1}, "CCSD(T) against ωB97M-V": {"on_each_member's_sign": {"agree": 2, "disagree": 0}, "on_each_pair's_order": {"agree": 1, "disagree": 0}, "mean_difference": 0.09, "mean_absolute_difference_as_percent_of_the_mean_size": 1.6, "mean_absolute_difference_in_changes_between_members_as_percent_of_their_mean_size": 8.7}}}]}